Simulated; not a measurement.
{"formula": "CaLaON", "space_group": "R3m", "property": "band gap", "method": {"name": "HSE06, without phonons or spin–orbit coupling, but for the values that name the coupling", "program": "dft", "known_error": "In our tests on 150 semiconductors to which it gave 1 to 4 eV, HSE06 missed the measured gap by 0.3 eV on average, and was up to about 1 eV too narrow in ionic ones."}, "notes": ["Coordinates of k are in the reciprocal axes of the conventional cell."], "values": {"band_gap_eV": 2.9, "gap_type": "direct", "valence_top_at": "zone-boundary point k = (0, 0.5, 1)", "conduction_bottom_at": "zone-boundary point k = (0, 0.5, 1)", "least_direct_gap_eV": 2.9, "band_gap_with_spin_orbit_eV": 2.86}, "structure": {"cell": {"a": 3.627, "c": 17.436}, "sites": [["Ca", "3a", 0, 0, 0], ["La", "3a", 0, 0, 0.4957], ["O", "3a", 0, 0, 0.2551], ["N", "3a", 0, 0, 0.7559]], "relaxed_in": "r²SCAN", "starting_structure": "a calculated one from the Alexandria database"}, "ground_state": {"method": "r²SCAN", "program": "dft", "energy_above_hull_meV_per_atom": 71, "band_gap_eV": 2.14, "magnetic_order": "none"}, "notes_on_the_results": {"notes": ["The valence bands are as high at a point near k = (0.31, 0.36, 0.61), to within 0.01 eV.", "The gap with spin–orbit coupling is HSE06's, less the 0.04 eV that the coupling takes from the gap in r²SCAN on this structure."]}, "run_times": {"this_property": ["HSE06 single point with band energies (4 atoms, 196 k-points, bands at 3 k-points): 17 s on 16 vCPUs (AMD EPYC).", "r²SCAN+SOC single point with band energies (4 atoms, 196 k-points, with a search for the band edges over many further k-points): 19 s on 4 vCPUs (AMD EPYC).", "Together these used 5.8 vCPU-minutes.", "Of these, the runs added for a study of the band edges with spin–orbit coupling (methods run: r²SCAN+SOC) used 76 vCPU-seconds.", "A calculation may also rest on runs that weren't added for it."]}}